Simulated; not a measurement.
{"formula": "Sc3Rh5B2", "space_group": "P4/mbm", "property": "Bader charges", "method": {"name": "r²SCAN, with Bader's analysis of the density", "program": "our DFT code", "known_error": "In our tests on over 100 crystals, our DFT code's and VASP's mean charges of an element differed by 0.01 e in the median, and by about 0.3 e at most, in perchlorates, where our DFT code's match a calculation with all the electrons."}, "notes": ["Sites are numbered by element in the order of the structure's list, and are given only where an element's atoms differ by 0.05 e or more.", "A Bader charge is not an oxidation state: in a salt it's usually smaller, and in an alloy it also counts how the atoms share the space.", "Our own script averages the atoms' charges, and gives any maximum of the density on a bond between two like atoms of a non-metal or metalloid to those atoms.", "Electrons between the atoms, as in an electride, count as an atom's unless the density has a maximum there."], "structure": {"cell": {"a": 9.447, "c": 3.091}, "sites": [["Sc", "2a", 0, 0, 0], ["Sc", "4g", 0.1747, 0.6747, 0], ["Rh", "2c", 0, 0.5, 0.5], ["Rh", "8j", 0.0714, 0.2231, 0.5], ["B", "4g", 0.3772, 0.8772, 0]], "relaxed_in": "r²SCAN", "starting_structure": "a measured one from the Crystallography Open Database"}, "values": {"mean_charges_e": {"Sc": 1.61, "Rh": -0.93, "B": -0.1}, "charges_of_unlike_sites_e": {"Sc1": 1.54, "Sc2": 1.65, "Rh1": -0.6, "Rh2": -1.01}, "mean_basin_volumes_Å3": {"Sc": 10.0, "Rh": 18.6, "B": 7.6}}, "ground_state": {"method": "r²SCAN", "program": "our DFT code", "energy_above_hull_meV_per_atom": 0, "magnetic_order": "none"}, "run_times": {"this_property": ["Our DFT code, r²SCAN single point with Bader charges (20 atoms, 324 k-points): 22 s on 16 vCPUs (AMD EPYC)."]}}